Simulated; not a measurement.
{"step": "SiHI* → SiH* + I*", "face": "PtSi(011)", "about": "Part of a network of reactions for the thermal atomic layer deposition of PtSi on itself. The slab was cut from the crystal at rev-vdW-DF2's lattice (a = 5.657, b = 3.626, c = 5.967 Å), and is 8.2 Å thick, with its lowest 50% of atoms held and Si outermost. In rev-vdW-DF2 it had the lowest surface energy of 37 endings of 9 low-index faces that aren't polar, each in its smallest cell, at chemical potentials midway between those of the film's equilibria with its two neighbouring solids. In rev-vdW-DF2's tests of this slab with Cl, CO and an adatom, a finer k-mesh than the energies' moved an energy of adsorption by up to 0.02 eV (1.4%), and more held layers by 0.11 eV (9.7%), where the percentages are of those energies' mean size.", "method": "Plane-wave PAW DFT in our DFT code. rev-vdW-DF2 made the structures and vibrations, from starts that learned potentials proposed, and r²SCAN+rVV10, optB88-vdW and RPBE are single points on those structures. optB88-vdW is close kin to rev-vdW-DF2, so their agreement shows little, and RPBE has no dispersion, so it binds large fragments too weakly. A star marks what is adsorbed. Each fragment is alone in its cell on a clean face, where a film that grows is crowded and rough. Energies are electronic, with no zero-point energy unless they say so. The slab is Pt48Si48, with its lowest 48 atoms held, in a cell of 1.58 nm² by 25 Å, with a dipole correction. Its k-mesh is 2×2 shifted for structures and 2×2 shifted for energies, which are extrapolated from a Gaussian smearing of 0.2 eV. Each energy had a search for lower electronic states. rev-vdW-DF2's also tested for a magnet, and the other methods have spin only where it found one. Wavenumbers are with the slab held still, so by the reduced mass the stretch of a bond to one of its atoms is too low, by up to about half where that atom is much the lighter. Reactants and products are each at their lowest found, and apart, from runs that aren't among those timed here. Atoms count as bonded within 1.22 times the sum of their covalent radii plus 0.1 Å, and hollows of different stacking aren't told apart.", "search": "The learned potential PET-MAD began 18 scans and 40 guesses with the bonds half made, and refined the lowest, which it also tried at 24 other places. Another learned potential climbed from 32 copies of the lowest tops. DFT tried 3 of the lowest paths, and a lower one may exist. Moves between sites and conformers are taken to be faster than the step. One calculator jumped between all these structures, which is the likely cause of any warning on its trajectory's energy.", "known_errors": ["Against 15 barriers of small molecules on Ru, Rh, Ir and NiAl, derived from measurements (three are those of functionals that match molecular beams, one of them RPBE), the mean absolute error was 0.41 eV (46% of the mean size) in rev-vdW-DF2, 0.50 (55%) in r²SCAN+rVV10, 0.35 (39%) in optB88-vdW and 0.16 (18%) in RPBE. On average rev-vdW-DF2 put the 7 from the gas 0.56 eV (77%) too low, the 5 splittings on the surface 0.29 eV (31%) too low and the 3 recombinations 0.28 eV (22%) too high. In rev-vdW-DF2, 29 differences between them of over 0.2 eV (0.87 on average) were 58% off, and 86% had the right sign. So rev-vdW-DF2 missed our pass mark (0.2 eV and 25%, with differences under 50% off and 85% right in sign). RPBE met it. Trends between faces are barely tested. No measured case had a halogen, a precursor or a large ligand, or was on Mo or a silicide.", "A random 162 steps were searched again on PET-MAD alone, about three times as hard and from another seed. In rev-vdW-DF2 its top was over 0.1 eV lower (about 14% of a typical barrier) in 24, and that much higher in 11. Only 10 of the lower ones were converged saddles that lead to the products, and those were at most 0.5 eV lower.", "As a test of the program alone, VASP made r²SCAN+rVV10 single points on the same structures for 1099 steps of smaller fragments without spin. Its barriers differed from our DFT code's by a mean 0.004 eV (0.6% of their mean size), and by at most 0.03."], "outcome": "The top is a saddle that was converged on DFT's forces, with a negative curvature along its mode. DFT relaxations from its two sides gave the structures before and after it. Those could stop at 0.05 eV/Å, so either may be a shelf and no true minimum.", "top_above_the_reactants_eV": {"rev-vdW-DF2": 0.18, "r²SCAN+rVV10": 0.09, "optB88-vdW": 0.24, "RPBE": 0.22, "range": "0.15 eV, 82% of their mean size (0.15 eV without RPBE)"}, "reaction_energy_eV": {"rev-vdW-DF2": -0.41, "r²SCAN+rVV10": -0.54, "optB88-vdW": -0.37, "RPBE": -0.4, "range": "0.17 eV, 40% of their mean size (0.17 eV without RPBE)", "signs": "agree"}, "rates": {"about": "By transition-state theory, at kT/h over the highest in free energy of the top and the two sides, with no tunnelling, diffusion or count of equivalent paths. Where two fragments meet, a constant is per site, and is to be multiplied by both coverages. The adsorbate's atoms vibrate harmonically on a rigid slab, with imaginary modes and those under 50 cm⁻¹ raised to that, which understates the entropy of what is loosely bound.", "°C": [200, 300, 400], "forward": {"rev-vdW-DF2_zero_point_change_to_the_top_eV": -0.03, "rev-vdW-DF2_prefactor_over_the_top_at_300_°C_per_s": "3.8e+12", "log10_rate_constant_per_s": {"rev-vdW-DF2": [10.9, 11.2, 11.4], "r²SCAN+rVV10": [11.9, 12.0, 12.1], "optB88-vdW": [10.3, 10.7, 11.0], "RPBE": [10.5, 10.9, 11.2], "range": [1.6, 1.3, 1.1], "range_without_RPBE": [1.6, 1.3, 1.1]}}, "backward": {"rev-vdW-DF2_zero_point_change_to_the_top_eV": -0.01, "rev-vdW-DF2_prefactor_over_the_top_at_300_°C_per_s": "5.1e+12", "log10_rate_constant_per_s": {"rev-vdW-DF2": [6.5, 7.6, 8.4], "r²SCAN+rVV10": [6.2, 7.3, 8.1], "optB88-vdW": [6.3, 7.5, 8.3], "RPBE": [6.2, 7.4, 8.2], "range": [0.3, 0.3, 0.3], "range_without_RPBE": [0.3, 0.3, 0.3]}}}, "in_rev-vdW-DF2": {"apart": {"SiHI*": "Si to 2 Pt and 1 Si", "I*": "I to 1 Si", "SiH*": "Si to 2 Pt and 1 Si"}, "along_the_path": {"before": {"eV_against_the_top_on_the_structures_mesh": -0.03, "parting_Si1–I3_Å": 2.65, "bonded": "Si to 1 Pt and 1 Si; I to 1 Si"}, "top": {"eV_against_the_top_on_the_structures_mesh": 0.0, "parting_Si1–I3_Å": 2.87, "bonded": "Si to 2 Pt and 1 Si; I to 1 Si"}, "after": {"eV_against_the_top_on_the_structures_mesh": -0.23, "parting_Si1–I3_Å": 4.09, "bonded": "Si to 2 Pt and 1 Si; I to 1 Si"}}, "at_the_top": {"bonds_to_the_slab_Å": {"Si1–Si(s)": [2.29], "Si1–Pt(s)": [2.38, 2.87], "I3–Si(s)": [2.65]}, "own_bonds_Å": {"Si1–H2": 1.5, "Si1–I3": 2.87}, "bader_charge_e": 0.16, "bader_charges_e": {"Si1": 1.09, "H2": -0.6, "I3": -0.33}, "work_function_eV": {"clean": 5.07, "with_it": 4.8}, "d_band_centre_of_the_bonded_atoms_when_clean_eV": -3.4, "largest_move_of_a_slab_atom_Å": 0.32, "wavenumbers_cm-1": "48i 36 48 121 240 342 427 545 2118", "structure_Å": "Si1 0.00 0.00 1.14; H2 0.34 -0.96 2.24; I3 1.00 2.36 2.42; Pt(s) -0.90 -1.58 -1.09; Pt(s) 0.67 0.79 -1.00; Si(s) -1.92 0.74 0.12; Si(s) 0.80 3.10 -0.11"}}, "run_times": ["a search for a fragment's poses with the learned potential PET-MAD (99 atoms): 207 s on 16 vCPUs (AMD EPYC).", "a search for a step's saddles with the learned potential PET-MAD (99 atoms): 627 s on 16 vCPUs (Intel Xeon).", "rev-vdW-DF2 search for a saddle and its ends in our DFT code, with the learned potential PET-MAD choosing the steps (99 atoms): 1,486 s on 16 vCPUs (Intel Xeon).", "rev-vdW-DF2 relaxation of a slab in our DFT code (96 atoms): 43 s on 16 vCPUs (AMD EPYC).", "rev-vdW-DF2 single point on a slab in our DFT code, with a search for lower electronic states, 3 runs (96 to 99 atoms): 25 to 295 s each on 16 vCPUs (AMD EPYC).", "r²SCAN+rVV10 single point on a slab in our DFT code, with a search for lower electronic states, 2 runs (96 to 99 atoms): 137 to 251 s each on 16 vCPUs (AMD EPYC, Intel Xeon).", "optB88-vdW single point on a slab in our DFT code, with a search for lower electronic states, 2 runs (96 to 99 atoms): 42 to 86 s each on 16 vCPUs (AMD EPYC).", "RPBE single point on a slab in our DFT code, with a search for lower electronic states, 2 runs (96 to 99 atoms): 25 to 28 s each on 16 vCPUs (AMD EPYC).", "searches for saddles and their ends with a learned potential, and not DFT (99 atoms): 27 s on one shared H100.", "rev-vdW-DF2 force constants of an adsorbate by finite differences in our DFT code (99 atoms): 614 s on 16 vCPUs (AMD EPYC)."]}